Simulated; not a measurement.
{"formula": "Ag2HgSnTe2Se2", "space_group": "C2", "property": "spin–orbit splittings at the band edges", "method": {"name": "r²SCAN with spin–orbit coupling", "program": "dft", "known_error": "In our tests on 11 semiconductors with no atom heavier than tellurium, r²SCAN's split-off energies were typically 5% under the measured ones (in Carrier and Wei, arXiv:cond-mat/0403409), while its gaps are usually too narrow, and its spin splittings have had only one test against measurement (Sakano et al., arXiv:1205.3005)."}, "notes": ["The bands, and so the gap, were made self-consistent with spin–orbit coupling, with no atom moved.", "The remaining notes are on the crystal's structure and ground state.", "r²SCAN+rVV10 puts Cu's and Ag's filled d levels too high, so such a compound's gap is typically 0.6 to 1.1 eV too narrow, and can close.", "With spin–orbit coupling a gap in r²SCAN+rVV10 is usually too narrow, so it needn't be nearer the real one than the gap without."], "values": {"r²SCAN_gap_without_the_coupling_eV": 0.13, "r²SCAN_gap_with_the_coupling_eV": 0.0}, "structure": {"cell": {"a": 13.925, "b": 6.21, "c": 6.183, "beta": 115.49}, "sites": [["Ag", "4c", 0.2481, 0, 0.2864], ["Hg", "2a", 0, 0.5553, 0], ["Sn", "2b", 0, 0.0563, 0.5], ["Te", "4c", 0.1365, 0.7861, 0.8611], ["Se", "4c", 0.1193, 0.272, 0.3586]], "relaxed_in": "r²SCAN+rVV10", "starting_structure": "a calculated one from the Open Quantum Materials Database"}, "ground_state": {"method": "r²SCAN+rVV10", "program": "dft", "energy_above_hull_meV_per_atom": 39, "magnetic_order": "none"}, "notes_on_the_results": {"notes": ["With the coupling any gap is under 0.05 eV in this functional, so there are no band edges to tell of.", "HSE06 with the coupling keeps a gap, of 0.28 eV."]}, "run_times": {"this_property": ["r²SCAN single point, 2 runs (8 atoms): 8 s (36 k-points) and 18 s (144 k-points) on 4 vCPUs (AMD EPYC).", "r²SCAN single point with band energies (8 atoms, 96 k-points, bands at 141 k-points): 18 s on 16 vCPUs (AMD EPYC).", "r²SCAN single point with band energies, 2 runs (8 atoms, 96 k-points, bands at 5 k-points): 19 to 22 s each on 4 vCPUs (AMD EPYC).", "r²SCAN+SOC single point with band energies (8 atoms, 60 k-points, with a search for the band edges): 3.3 min on 16 vCPUs (AMD EPYC).", "Together these used 62 vCPU-minutes."]}}